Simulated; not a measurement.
{"formula": "RaPdPoO6", "space_group": "P312", "property": "refractive index and optical absorption", "method": {"name": "r²SCAN by independent particles, moved to HSE06's gap, without excitons, local fields, phonons or spin–orbit coupling", "program": "dft", "known_error": "In our tests on 54 crystals with direct gaps over 1.2 eV, it missed the refractive index measured below the gap by 3% on average, while Abbe numbers were about a quarter too high, and absorption near the edge was often only half the measured."}, "notes": ["If p, d or f levels of Po form a band edge, spin–orbit coupling mixes them, which can brighten a weak or forbidden transition, though not one that parity forbids, and can shrink the spread between polarisations.", "If this gap lies between the filled and the empty d levels of Pd, excitations within that shell can absorb light far below it.", "The onsets share the error of HSE06's gap. We have no test on such crystals, and in our tests on nine compounds of Pd, Pt or Ir without moments, none an oxide, fluoride or chloride, HSE06 missed the measured gap by 0.3 eV on average, either way.", "Coordinates of k are in the reciprocal axes of the conventional cell.", "The remaining notes are on the crystal's structure and ground state.", "Nearly all the compounds of Po and Ra from which the hull is built are copies of like elements' compounds, so a missing competing phase is likelier than usual.", "In our tests on compounds of Rh, Ir, Pd, Pt or Au with oxygen or a halogen, the gap in r²SCAN was typically 30 to 50% narrower than HSE06's, which may itself be too wide."], "caution": "Some of these results are doubtful; see the notes after them.", "structure": {"cell": {"a": 5.367, "c": 6.031}, "sites": [["Ra", "1a", 0, 0, 0], ["Pd", "1d", "1/3", "2/3", 0.5], ["Po", "1f", "2/3", "1/3", 0.5], ["O", "6l", 0.0098, 0.3801, 0.6881]], "relaxed_in": "r²SCAN", "starting_structure": "a guess, made by putting other elements into another crystal's structure, with its cell estimated from like compounds, by learned potentials and a fit to DFT's volumes"}, "values": {"refractive_index_at_long_wavelengths": 2.19, "electronic_permittivity": 4.81, "refractive_index_at_589_nm": 2.31, "refractive_index_at_589_nm_by_polarisation": {"across c": 2.38, "along c": 2.18}, "birefringence_at_long_wavelengths": 0.161, "birefringence_at_589_nm": 0.201, "abbe_number": 12, "onset_of_direct_absorption_at_1_per_μm_eV": 3.31, "onset_above_band_gap_eV": 0.34, "onset_of_direct_absorption_at_10_per_μm_eV": 3.54, "direct_absorption_at_589_nm_per_μm": 0, "efficiency_of_an_ideal_solar_cell_0.5_μm_thick_by_direct_absorption_percent": 2.5}, "ground_state": {"method": "r²SCAN", "program": "dft", "energy_above_hull_meV_per_atom": 5, "magnetic_order": "none"}, "notes_on_the_results": {"notes": ["Every transition is moved up by 1.21 eV, which makes the least direct gap 3.08 eV, as in HSE06. The band gap in HSE06 is 2.97 eV, and without phonons nothing is absorbed between the two.", "The transition across r²SCAN's least direct gap, at a point near k = (0.33, 0.33, 0.07), is weak: its Kane energy 2|p|²/m is 0.06 eV, as a mean over polarisations (0.00 across c and 0.17 along c). The first transition at that point whose mean Kane energy is 1 eV or more lies 1.88 eV higher.", "Some polarisation reaches 1 per μm at 3.10 eV, and at 3.32 eV all of them do, a spread of 0.22 eV. By axis, it is first reached at 3.32 eV across c and 3.10 eV along c. In between, the strongest absorption falls back to 1.2 per μm, at 3.32 eV.", "Up to 10 eV, the mean ε₂, smoothed by 0.1 eV, has 5 peaks, of which the lowest in energy and the most prominent are 4.5 at 4.1 eV, 7.8 at 5.1 eV, 7.4 at 5.8 eV and 7.0 at 6.3 eV.", "Sunlight (AM1.5G) offers 2.0 mA/cm² above the band gap of 2.97 eV, of which a film 500 nm thick on a mirror, with no reflection at its front, absorbs 1.0 by direct transitions. With only the radiative loss of a perfect absorber with that gap, a film's efficiency would be 2.5%.", "Spin–orbit coupling, which is left out, narrows the least direct gap by 0.07 eV, and may move the onsets by as much."]}, "run_times": {"this_property": ["HSE06 single point with band energies (9 atoms, 81 k-points, bands at 6 k-points): 68 s on 16 vCPUs (Intel Xeon).", "r²SCAN single point with independent-particle optics, 2 runs (9 atoms, 150 k-points): 31 s (1 k-point for the optics, 25 empty bands) and 24 min (42 empty bands, k·p interpolation between the k-points) on 4 vCPUs (Intel Xeon).", "Together these used 2.0 vCPU-hours."]}}